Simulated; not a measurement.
{"material": "amorphous Al₅₂Si₄₈ oxide", "family": "silicate, aluminate and oxynitride glasses", "design": {"Al": 52, "Mg": 0, "Sr": 0, "La": 0, "Y": 0, "Sc": 0, "Ta": 0, "Ti": 0, "nitrogen": 0}, "nominal_atomic_percent": {"Al": 18.98, "Si": 17.52, "O": 63.5}, "method": "A learned potential (a NEP fitted to r²SCAN) cooled 16 melts of about 400 atoms from 3680 K at 7 K/ps in LAMMPS. Anions were kept from pairing in the melts, and any percentage of N in the name is of the anions. The densities and neighbours are the potential's, at 300 K, over the 16 that stayed amorphous. The mean coordination counts the anions around a cation, which lie within 2.4 Å of Al and 2.1 Å of Si. The neighbours are counted in the same way. The rest are means over small cells, which the potential quenched faster. r²SCAN in the DFT code relaxed the atoms without spin, in a cell whose volume the potential had set, and HSE06 was run on the result. A gap lies between a cell's highest filled and lowest empty levels at Γ, so tail and defect states count. The formation energy is from the elements' crystals and O₂ and N₂ molecules, with no correction. The quench is many orders of magnitude faster than any real melt's, and the glass has no hydrogen or pores, so a deposited film may be denser or lighter. This composition may crystallise or unmix when it is really melted.", "check_against_measurements": {"summary": "This method's density was compared with 56 measurements on bulk silicate, aluminate and oxynitride glasses, of which 23 were new after the potential's last refit. It was 4% low on average and 11% low at worst, in the only glass with Ta, and a change between two glasses was off by 3.7% (root mean square). Only one glass had Ti, and every one with nitrogen also had Mg, Sr, Sc, Y or La. The number density is the same quantity over the known mean mass, so it has the same errors. No deposited film was compared, and nor was any gap, formation energy or coordination number.", "properties": {"density": {"bar": "met", "least_change_taken_as_resolved": "8%"}, "number density": {"bar": "met", "least_change_taken_as_resolved": "8%"}}}, "density_g_per_cm3": {"mean": 2.511, "standard_error": 0.011}, "atoms_per_nm3": {"mean": 74.85, "standard_error": 0.32}, "mean_coordination": {"mean": 4.155, "standard_error": 0.01}, "formation_energy_ev_per_atom": {"mean": -2.995, "standard_error": 0.003}, "r2scan_gap_ev": {"mean": 4.508, "standard_error": 0.059}, "hse06_gap_ev": {"mean": 5.631, "standard_error": 0.061}, "each_glass_density_g_per_cm3": [2.477, 2.519, 2.462, 2.509, 2.508, 2.591, 2.459, 2.518, 2.612, 2.541, 2.494, 2.515, 2.476, 2.526, 2.472, 2.494], "neighbours": {"Al": {"O": {"number": 4.297, "distance_angstrom": 1.812}}, "Si": {"O": {"number": 4.002, "distance_angstrom": 1.629}}}, "small_cells": {"asked": 6, "relaxed": 6, "with_hse06": 6, "whose_relaxation_ended_early": 0, "with_crystalline_order": 0}, "run_times": ["a learned potential's quench at 7 K/ps in LAMMPS, 4 melts to a run, 4 runs (400 atoms): 4,923 to 5,080 s each on 4 vCPUs (AMD EPYC).", "a learned potential's quench of 6 small cells in LAMMPS (82 atoms): 286 s on 4 vCPUs (AMD EPYC).", "r²SCAN relaxation, 6 runs (77 to 82 atoms): 20 to 50 s each on 16 vCPUs (AMD EPYC, Intel Xeon).", "r²SCAN single point, 6 runs (77 to 82 atoms): 5 to 10 s each on 16 vCPUs (AMD EPYC).", "HSE06 single point, 6 runs (77 to 82 atoms): 12 to 30 s each on 16 vCPUs (AMD EPYC, Intel Xeon)."]}